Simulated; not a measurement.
{"formula": "ZnSb", "space_group": "Pbca", "property": "relaxed structure and ground state", "method": {"name": "PBE", "program": "dft", "in_general": "The crystal is relaxed with density functional theory in a plane-wave PAW code, using PBE, a GGA functional, with spin. DFT starts from a learned potential's guess (PET-MAD or PET-OMat) where that lies near the starting structure, and from the starting structure too where the guess goes far. A few collinear magnetic orders are tried wherever a moment survives, and the relaxation keeps the starting symmetry unless such an order lowers it. All this is at 0 K, for perfectly ordered crystals, without zero-point energy, spin–orbit coupling, a Hubbard U or long-range dispersion forces."}, "values": {"volume_Å3_per_atom": 25.21, "density_g_per_cm3": 6.16, "formation_energy_eV_per_atom": -0.029, "band_gap_eV": 0.0, "magnetic_order": "none"}, "structure": {"cell": {"a": 6.284, "b": 7.815, "c": 8.214}, "sites": [["Zn", "8c", 0.0405, 0.1065, 0.1273], ["Sb", "8c", 0.1417, 0.583, 0.8908]], "relaxed_in": "PBE", "starting_structure": "a measured one from the Crystallography Open Database", "before_relaxation": {"space_group": "Pbca", "cell": {"a": 6.218, "b": 7.741, "c": 8.115}, "sites": [["Zn", "8c", 0.0461, 0.1115, 0.1327], ["Sb", "8c", 0.142, 0.5841, 0.8917]]}}, "measured": ["Measured at an unlisted temperature: a = 6.218 Å, b = 7.741 Å and c = 8.115 Å (Wyckoff, Crystal Structures, volume 1, 1963; COD 9008882). The relaxed volume is 3.3% larger. In the measured cell, the relaxed fractional coordinates put every atom within 0.07 Å of its measured place. One Zn atom's nearest Zn in the measured crystal lies at 2.82 Å, and in the relaxed one those two lie 2.72 Å apart. Either the calculation or the measurement may be at fault, since published coordinates are often much less sure than the cell."], "notes_on_the_results": {"notes": ["Relaxed ZnSb: space group Pbca, 16 atoms in the primitive cell, 25.21 Å³ per atom, 6.16 g/cm³", "Neighbours: Zn has 4 Sb at 2.69 to 2.91 Å and 1 Zn at 2.72 Å. Sb has 4 Zn at 2.69 to 2.91 Å and 1 Sb at 2.84 Å.", "Formation energy: −0.029 eV per atom, from hcp Zn (space group P6_3/mmc) and rhombohedral Sb (space group R-3m).", "Magnetism: no moments survive from a start with parallel spins.", "Band gap (PBE): none, or under 0.05 eV, as the valence and conduction bands touch or nearly do. They are at most 0.02 eV apart, and the search goes no further. The density of states at the Fermi level, averaged over about 0.1 eV, is under 0.02 per eV per atom."]}, "run_times": {"this_calculation": ["PBE single point, 3 runs (16 atoms): from 13 s (24 k-points, spin-polarised) to 15 s (128 k-points) on 4 vCPUs (AMD EPYC), summing to 42 s.", "PBE relaxation (16 atoms, 48 k-points, 8 steps): 60 s on 4 vCPUs (AMD EPYC).", "PBE single point with band energies, 2 runs (16 atoms, 54 k-points): 13 s (bands at 94 k-points) and 31 s (bands at 359 k-points) on 16 vCPUs (AMD EPYC).", "PBE single point with band energies, 3 runs (16 atoms, 54 k-points): from 9 s (bands at 7 k-points) to 20 s (bands at 41 k-points) on 4 vCPUs (AMD EPYC), summing to 47 s.", "Together these used 22 vCPU-minutes."]}}